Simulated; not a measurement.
{"formula": "CaRhIn5", "space_group": "P4/mmm", "property": "Bader charges", "method": {"name": "r²SCAN, with Bader's analysis of the density", "program": "our DFT code", "known_error": "In our tests on over 100 crystals, our DFT code's and VASP's mean charges of an element differed by 0.01 e in the median, and by about 0.3 e at most, in perchlorates, where our DFT code's match a calculation with all the electrons."}, "notes": ["Sites are numbered by element in the order of the structure's list, and are given only where an element's atoms differ by 0.05 e or more.", "A Bader charge is not an oxidation state: in a salt it's usually smaller, and in an alloy it also counts how the atoms share the space.", "Our own script averages the atoms' charges, and gives any maximum of the density on a bond between two like atoms of a non-metal or metalloid to those atoms.", "Electrons between the atoms, as in an electride, count as an atom's unless the density has a maximum there."], "structure": {"cell": {"a": 4.648, "c": 7.527}, "sites": [["Ca", "1a", 0, 0, 0], ["Rh", "1b", 0, 0, 0.5], ["In", "1c", 0.5, 0.5, 0], ["In", "4i", 0, 0.5, 0.3025]], "relaxed_in": "r²SCAN", "starting_structure": "a calculated one from the Open Quantum Materials Database"}, "values": {"mean_charges_e": {"Ca": 1.28, "Rh": -1.0, "In": -0.06}, "charges_of_unlike_sites_e": {"In1": -0.51, "In2": 0.06}, "mean_basin_volumes_Å3": {"Ca": 14.1, "Rh": 21.9, "In": 25.3}}, "ground_state": {"method": "r²SCAN", "program": "our DFT code", "energy_above_hull_meV_per_atom": 10, "magnetic_order": "none"}, "run_times": {"this_property": ["Our DFT code, r²SCAN single point with Bader charges (7 atoms, 576 k-points): 19 s on 4 vCPUs (AMD EPYC)."]}}